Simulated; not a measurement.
{"formula": "Rb3K2AgBr6", "space_group": "C2/m", "property": "refractive index and optical absorption", "method": {"name": "r²SCAN+rVV10 by independent particles, moved to HSE06's gap, without excitons, local fields, phonons or spin–orbit coupling", "program": "dft", "known_error": "In our tests on 54 crystals with direct gaps over 1.2 eV, it missed the refractive index measured below the gap by 3% on average, while Abbe numbers were about a quarter too high, and absorption near the edge was often only half the measured."}, "notes": ["The onsets rest on HSE06's gap, which is too narrow in such halides, and leave out excitons, which lower a real edge and so take back part of that error. In our tests on five, that gap lay from 1.5 eV under the measured edge of absorption to 0.3 above it.", "The remaining notes are on the crystal's structure and ground state.", "r²SCAN+rVV10 puts Cu's and Ag's filled d levels too high, so such a compound's gap is typically 1 to 2 eV too narrow, and can close."], "values": {"refractive_index_at_long_wavelengths": 1.68, "electronic_permittivity": 2.82, "refractive_index_at_589_nm": 1.71, "birefringence_at_long_wavelengths": 0.001, "birefringence_at_589_nm": 0.001, "abbe_number": 35, "onset_of_direct_absorption_at_1_per_μm_eV": 5.17, "onset_above_band_gap_eV": 0.81, "onset_of_direct_absorption_at_10_per_μm_eV": 5.86, "direct_absorption_at_589_nm_per_μm": 0, "efficiency_of_an_ideal_solar_cell_0.5_μm_thick_by_direct_absorption_percent": 0.0}, "structure": {"cell": {"a": 7.987, "b": 13.824, "c": 8.039, "beta": 109.45}, "sites": [["Rb", "2a", 0, 0, 0], ["Rb", "4g", 0, 0.3277, 0], ["K", "4h", 0, 0.165, 0.5], ["Ag", "2d", 0, 0.5, 0.5], ["Br", "4i", 0.2659, 0, 0.7268], ["Br", "8j", 0.2286, 0.3446, 0.7216]], "relaxed_in": "r²SCAN+rVV10", "starting_structure": "a calculated one from the Alexandria database"}, "ground_state": {"method": "r²SCAN+rVV10", "program": "dft", "energy_above_hull_meV_per_atom": 42, "magnetic_order": "none"}, "notes_on_the_results": {"notes": ["Every transition is moved up by 0.88 eV, which makes the least direct gap 4.40 eV, as in HSE06. The band gap in HSE06 is 4.36 eV, and without phonons nothing is absorbed between the two.", "The transition across r²SCAN+rVV10's least direct gap, at Γ, is forbidden or nearly so: its Kane energy 2|p|²/m is under 0.01 eV. The first transition at that point whose mean Kane energy is 1 eV or more lies 0.79 eV higher.", "Direct absorption that is under 1 per μm, but can still matter in a thick piece, begins at the least direct gap of 4.40 eV.", "The polarisations' onsets lie close together: their spread, from where one reaches 1 per μm to where all do, is 0.04 eV.", "Up to 11 eV, the mean ε₂, smoothed by 0.1 eV, has peaks of 2.4 at 6.5 eV, 3.2 at 8.2 eV and 3.4 at 9.3 eV."]}, "run_times": {"this_property": ["HSE06 single point with band energies (12 atoms, 18 k-points, bands at 5 k-points): 24 s on 16 vCPUs (Intel Xeon).", "r²SCAN+rVV10 single point with independent-particle optics (12 atoms, 36 k-points, 125 bands, k·p interpolation between the k-points): 99 s on 4 vCPUs (Intel Xeon).", "r²SCAN+rVV10 single point with independent-particle optics (12 atoms, 36 k-points, 1 k-point for the optics, 34 empty bands): 52 s on 4 vCPUs (Intel Xeon).", "Together these used 16 vCPU-minutes."]}}